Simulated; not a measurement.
{"property": "capture of carriers at a defect's level", "host": "zinc-blende ZnSe", "formula": "ZnSe", "space_group": "F-43m", "defect": "Se on a site of Zn", "symbol": "Se_Zn", "level": "(+2/+1)", "series": ["Capture at the levels of Se_Zn in zinc-blende ZnSe", "Capture at the (+2/+1) level of Se_Zn in zinc-blende ZnSe, alone and with a neighbouring defect", "Capture at the (+2/+1) level of defects on a site of Zn in zinc-blende ZnSe", "Capture at the (+2/+1) level of Se on a cation's site, in several hosts"], "method": "Every value is calculated by DFT, and not measured, in our plane-wave PAW DFT code. Each is under its method's name: the screened hybrid HSE06; DD-r²SCAN, which is r²SCAN with a share of 1/ε∞ = 0.156 of unscreened exact exchange; the middle-range hybrid HISS; or plain r²SCAN, whose gap is too narrow. The cell has 216 sites, on r²SCAN's lattice, with one mean-value k-point and smooth cutoffs centred on 300 eV (HSE06 and HISS) and 360 eV (DD-r²SCAN and r²SCAN). The defect's runs and the band edges take large frozen cores for Se. Each charge's start came from a search of many sites, shapes and spins in r²SCAN and HSE06. HSE06 relaxed those starts. To find two states that a downhill path joins, one charge's structure is then given the other charge and relaxed. Each method relaxed both states at those spins, and followed each along the line through the minima, with closed shells kept unpolarised. Lower electronic states were searched for at both minima's structures, and not at the other points. The points take a looser SCF tolerance than the default, which moved a test's energy by under 0.2 meV. Where the carrier leaves its orbital on the defect, the difference of the two curves is extended as a straight line. Levels have Kumagai and Oba's correction (Phys. Rev. B 89, 195205), and count from that method's own band edges. The ions beyond the cell are added, as a second vibration that a point charge displaces, to the relaxation energies, Huang–Rhys factors, light, barriers and cross-sections. Cross-sections follow Alkauskas, Yan and Van de Walle (Phys. Rev. B 90, 075202), on each method's anharmonic curves. All take HSE06's electron–phonon coupling with the bands within 26 meV of the edge, uncorrected for the cell's charge, and a point charge's Sommerfeld factor at HSE06's harmonic mean mass. That analysis is by our own code. There is no spin–orbit coupling, dispersion term, vibrational entropy or narrowing of the gap by vibrations.", "lab_check": {"result": "This kind missed most of the marks that were set before it was compared with measurements. Only its levels passed. The figures are HSE06's, mostly for Si, Ge and GaN, and no gate oxide or silicon nitride was checked.", "levels": "Passed in HSE06 and DD-r²SCAN, and missed in the other two. 55 of 57 were found, and missed by 0.13 eV on average (10% of the gap), and by up to 0.67. DD-r²SCAN's missed by 0.13, HISS's by 0.18 and r²SCAN's by 0.28. Differences within a host missed by 0.14 eV, which is 90% of their mean size, though those over 0.2 eV had the right sign in 93% of pairs. The only three in oxides (Ga₂O₃ and ZnO) were all about 0.4 eV too shallow (34 to 71% of their depth). HSE06's gaps of GaN and AlN are 8% too narrow, and the other hybrids' 5 to 16% too wide. Oxides' gaps may be further off.", "relaxation_energies": "Missed. 20 were too large by 0.17 eV on average (53% of the measured mean), as an offset and not a factor, and the other hybrids' were larger still. In GaN about 0.07 eV of that comes from how the measured ones are defined. Changes within a host were good to 28%, and those over 0.1 eV had the right sign in 96% of pairs. Ten phonon energies were 37% too low, largely as they leave out the ions beyond the cell.", "light": "Missed. All 16 energies were too low, by 0.45 eV on average (17%; DD-r²SCAN's missed by 12% and HISS's by 11%) and by up to 1.3 in ZnO, though changes over 0.2 eV within a host all had the right sign. Ten widths in GaN were within 11% on average, but their order was unreliable.", "cross_sections": "Missed badly. 30 of 44 got a value. The 16 that release under three times their relaxation energy were off by a median factor of 10, and by up to 10⁵. The other 14 were off by a median factor of about 6,000, and by up to 10¹⁰ or more, nearly all too low, as were all 7 at attractive centres.", "barriers": "Missed. The cross-sections' own had a value for only 11, which missed by 0.02 eV on average, or as much as their size. Of the 16 classical barriers on the curves, 8 were under 0.1 eV, and the rest were 0.12 to 2.3 eV. So a high barrier or a small cross-section here doesn't show that the real capture is slow."}, "known_error": "A random sample, of 69 levels of 25 defects, was repeated in HSE06 in a cell about twice as large, at one k-point. In gaps over 2 eV the levels moved by 0.3% of the gap on average, the relaxation energies by 1.5% of their mean and the barriers by 5% of theirs. In narrower gaps those were 1.3%, 7% and 27%, the last mostly in a few cases. Cross-sections typically moved under twofold, but at worst by over 10⁵ (in Ge). By the later, fuller set of those repeats, about one in nine distances between the minima, and one in seven Huang–Rhys factors, moved by 10% or more. Searching 26 crossings in all coordinates changed their barriers by about 20% of their mean, and lowered 5 by over 0.1 eV. In a small cell, VASP's HSE06 repeated 172 sums of the two relaxation energies to 0.3% of their mean in the wider gaps, and to 0.5% in the narrower. In one more it ended in another electronic state, and was 55% higher. A barrier that rests on an extended curve is rough. Searching 47 defects again, with three times the random moves, found a state that was over 0.1 eV lower at 5 of their 154 stable charges (3%), all in oxides.", "definitions": "Q is the mass-weighted distance along the straight line from the higher charge's minimum (x = 0) to the lower's (x = 1). A charge's relaxation energy is its energy at the other's structure above its own minimum. Its phonon energy is from the cell's curvature along Q about that minimum, and its Huang–Rhys factor counts the phonons in its relaxation. A barrier on the curves is the least classical energy at which the two states meet, with the carrier at its band's edge. Tunnelling or a crossing off the line can make a real activation energy far lower, and a repulsive centre's field adds to it. Marcus's is (released − λ)²/4λ, for the mean relaxation energy λ, where the two are within twofold. A capture is inverted if it releases more than the final charge's relaxation energy. Light's energies are vertical ones, between the level and that band's edge. They're given where they lie in the gap and both charges keep the carrier on the defect, and don't show that it glows. A width is at half height, for a Gaussian. It takes one vibration along the line for all those in the cell, and so is narrower than they would give wherever soft and stiff ones both take part. A cross-section is for direct capture by many phonons alone, into one final structure, and is the coefficient over √(3kT/m), with the density-of-states mass. It leaves out capture through excited or hydrogen-like states, other vibrations, Auger capture and light, so a real one can be far larger. The carrier is taken to be in its band, though many oxides trap holes by themselves. A host's atom between the sites, with an empty site beside it, has sometimes just swung aside by about 1 Å, with its bonds whole. A small v is a vacancy.", "notes_with_values_in_HSE06_unless_they_name_another_method": ["Some of these results are doubtful; see the notes after them."], "band_gap_eV": {"HSE06": 2.42, "DD-r²SCAN": 2.81, "HISS": 2.86, "r²SCAN": 1.87}, "level_above_valence_band_eV": {"HSE06": 0.22, "DD-r²SCAN": 0.28, "HISS": 0.29, "r²SCAN": -0.09}, "distance_between_the_minima_u½Å": {"HSE06": 5.3, "DD-r²SCAN": 5.37, "HISS": 5.16, "r²SCAN": 5.47}, "longest_move_of_an_atom_Å": {"HSE06": 0.51, "DD-r²SCAN": 0.52, "HISS": 0.5, "r²SCAN": 0.54}, "part_of_each_relaxation_energy_from_ions_beyond_the_cell_eV": 0.06, "states": [{"charge": 2, "net_spin_μB": 0, "structure_in_HSE06": "One Se lies on a 4-fold site of Zn, with 4 Se at 2.54 to 2.57 Å.", "relaxation_energy_eV": {"HSE06": 0.72, "DD-r²SCAN": 0.72, "HISS": 0.81, "r²SCAN": 0.5}, "phonon_energy_meV": {"HSE06": 15, "DD-r²SCAN": 15, "HISS": 17, "r²SCAN": 13}, "Huang_Rhys_factor": {"HSE06": 45.0, "DD-r²SCAN": 46.0, "HISS": 46.0, "r²SCAN": 35.0}}, {"charge": 1, "net_spin_μB": 1, "structure_in_HSE06": "One Se lies 0.51 Å from a 4-fold site of Zn, with 4 Se at 2.55 to 3.01 Å.", "relaxation_energy_eV": {"HSE06": 0.94, "DD-r²SCAN": 0.95, "HISS": 1.0, "r²SCAN": 0.86}, "phonon_energy_meV": {"HSE06": 15, "DD-r²SCAN": 15, "HISS": 16, "r²SCAN": 14}, "Huang_Rhys_factor": {"HSE06": 59.0, "DD-r²SCAN": 60.0, "HISS": 59.0, "r²SCAN": 58.0}}], "electron_capture": {"reaction": "Se_Zn(+2) + e⁻ → Se_Zn(+1)", "centre": "attractive", "energy_released_eV": {"HSE06": 2.21, "DD-r²SCAN": 2.53, "HISS": 2.57, "r²SCAN": 1.96}, "barrier_rests_on_an_extended_curve_in": "HSE06, DD-r²SCAN, HISS and r²SCAN", "Marcus's_barrier_eV": {"HSE06": 0.57, "DD-r²SCAN": 0.86, "HISS": 0.77, "r²SCAN": 0.61}, "emitted_light_eV": {"HSE06": 1.27, "DD-r²SCAN": 1.58, "HISS": 1.57, "r²SCAN": 1.11}, "doubts_on_the_cross_section": "An attractive centre often captures much faster through its hydrogen-like states.", "direct_multiphonon_cross_section_at_300_K_cm²": {"HSE06": 3.1e-19, "DD-r²SCAN": 3.4e-22, "HISS": 2.3e-21, "r²SCAN": 1.4e-17}, "its_range_among_the_hybrids_in_decades": 3.0, "in_HSE06": {"coupling_eV_per_u½Å": 0.011, "coupling_taken_at": "Se_Zn(+1)", "Sommerfeld_factor_at_300_K": 12.0, "coefficient_at_300_K_cm³_per_s": 9.9e-12, "cross_section_cm²": {"150 K": 2.1e-22, "450 K": 9.2e-18}, "its_activation_energy_near_300_K_eV": 0.25}}, "hole_capture": {"reaction": "Se_Zn(+1) + h⁺ → Se_Zn(+2)", "centre": "repulsive", "energy_released_eV": {"HSE06": 0.22, "DD-r²SCAN": 0.28, "HISS": 0.29, "r²SCAN": -0.09}, "barrier_on_the_curves_eV": {"DD-r²SCAN": 0.09}, "Marcus's_barrier_eV": {"HSE06": 0.11, "DD-r²SCAN": 0.09, "HISS": 0.1, "r²SCAN": 0.22}, "absorbed_light_that_frees_the_carrier_eV": {"HSE06": 1.15, "DD-r²SCAN": 1.23, "HISS": 1.29, "r²SCAN": 0.77}, "direct_multiphonon_cross_section_at_300_K_cm²": {"HSE06": 2.9e-19, "DD-r²SCAN": 5.8e-19, "HISS": 3e-19, "r²SCAN": 4.8e-21}, "its_range_among_the_hybrids_in_decades": 0.3, "in_HSE06": {"coupling_eV_per_u½Å": 0.0069, "coupling_taken_at": "Se_Zn(+1)", "Sommerfeld_factor_at_300_K": 0.015, "coefficient_at_300_K_cm³_per_s": 3.5e-12, "cross_section_cm²": {"150 K": 2.7e-21, "450 K": 1.5e-18}, "its_activation_energy_near_300_K_eV": 0.13}}, "agreement_between_methods": {"the_level_lies": {"in the gap's lower half": "HSE06, DD-r²SCAN and HISS", "outside the gap": "r²SCAN"}, "the_lower_barrier_on_the_curves_is": {"the hole's": "HSE06, DD-r²SCAN and HISS", "neither, within 0.05 eV or both too high": "r²SCAN"}, "the_electron's_capture_is": {"inverted": "HSE06, DD-r²SCAN, HISS and r²SCAN"}, "the_hole's_capture_is": {"not inverted": "HSE06, DD-r²SCAN, HISS and r²SCAN"}, "range_of_λ_among_the_hybrids_as_percent_of_its_mean": 9}, "atoms_in_HSE06": {"orbital_that_takes_the_carrier": "By Löwdin's projections at x = 0.4 and one k-point, which can make like atoms differ, it has 36% on Se1 (mostly p), 34% on Se2 (mostly p), 5% on Se4 (mostly p), 5% on Se5 (mostly p) and 5% on Se3 (mostly p), and 2% on the half of the atoms that is furthest from the defect.", "bonds_and_near_distances_that_change_most_Å_from_+2_to_+1": ["Se2–Se1 2.541 → 3.010", "Zn5–Se2 2.559 → 2.454", "Zn3–Se2 2.559 → 2.455", "Zn4–Se2 2.559 → 2.455", "Zn1–Se4 2.546 → 2.492", "Zn2–Se3 2.547 → 2.493"], "columns": "atom | place at x = 0, in Å from the defect's middle | move to x = 1, in Å | moments at x = 0 and 1, in μB | Bader charges likewise", "nearest_atoms": ["Se1 | 0.00 0.00 0.00 | 0.29 0.29 -0.29 | 0.00 0.37 | 0.42 0.29", "Se2 | -1.47 -1.47 1.47 | 0.02 0.02 -0.02 | 0.00 0.39 | -0.54 -0.66", "Se3 | 1.48 1.48 1.49 | 0.05 0.05 0.07 | 0.00 0.02 | -0.56 -0.61", "Se4 | 1.48 -1.49 -1.48 | 0.05 -0.07 -0.05 | 0.00 0.02 | -0.56 -0.61", "Se5 | -1.49 1.48 -1.48 | -0.07 0.05 -0.05 | 0.00 0.02 | -0.56 -0.61", "Zn1 | 2.90 0.07 -2.90 | 0.00 -0.06 0.00 | 0.00 0.01 | 0.85 0.85", "Zn2 | 2.90 2.90 -0.07 | 0.00 -0.01 0.06 | 0.00 0.01 | 0.85 0.85", "Zn3 | -2.90 -2.90 -0.09 | 0.06 0.06 0.08 | 0.00 0.01 | 0.85 0.85", "Zn4 | -2.90 0.09 2.90 | 0.06 -0.08 -0.06 | 0.00 0.01 | 0.85 0.85", "Zn5 | 0.09 -2.90 2.90 | -0.08 0.06 -0.06 | 0.00 0.01 | 0.85 0.85"]}, "curves_in_HSE06": {"columns": "x | Q in u½Å | the cell's energy in eV above its own minimum, of Se_Zn(+2) | of Se_Zn(+1). Brackets mark a point that the curve leaves out, as one charge's electrons are changing their state there or before it, and a dash one that wasn't obtained.", "points": ["-1.33 | -7.06 | 2.699 | (3.299)", "-1.09 | -5.77 | 1.492 | (2.102)", "-0.80 | -4.26 | 0.674 | (1.325)", "-0.43 | -2.30 | 0.166 | (0.907)", "0.00 | 0.00 | 0.000 | (0.876)", "0.20 | 1.06 | 0.030 | 0.583", "0.40 | 2.12 | 0.117 | 0.319", "0.60 | 3.18 | 0.256 | 0.137", "0.80 | 4.24 | 0.441 | 0.033", "1.00 | 5.30 | 0.662 | 0.000", "1.41 | 7.46 | (1.014) | 0.115", "1.97 | 10.42 | – | 0.506", "2.55 | 13.53 | – | 1.199", "3.14 | 16.65 | – | 2.317"]}, "host_crystal": {"primitive_cell_Å": ["2.8333 -2.8333 0.0000", "-2.8333 0.0000 -2.8333", "2.8333 2.8333 0.0000"], "supercell_matrix": [[-3, 0, 3], [-3, 0, -3], [-3, -6, -3]], "nearest_image_Å": 17, "means_over_directions_in_r²SCAN": {"optical_permittivity": 6.41, "static_permittivity": 9.46, "mean_longitudinal_optical_phonon_meV": 31}, "masses_of_one_band_and_valley_in_HSE06": {"electron": {"density_of_states": 0.13, "harmonic_mean": 0.13}, "hole": {"density_of_states": 0.92, "harmonic_mean": 0.28}}}, "notes_on_the_results": {"notes_with_values_in_HSE06_unless_they_name_another_method": ["At the other charge's structure Se_Zn(+2) has a lower electronic state than the one whose values are given: by 0.09 eV in DD-r²SCAN (net spin 0 μB), 0.23 eV in HISS (net spin 0 μB) and 0.11 eV in r²SCAN (net spin 1.9 μB).", "In HSE06, DD-r²SCAN, HISS and r²SCAN the carrier changes its orbital on the defect between the minima. The curves keep to one orbital, so barriers beyond that change are less sure.", "In r²SCAN the level lies outside the gap, so one of the two charges would give up its carrier to a band."]}, "run_times": ["HSE06 relaxation and search for lower electronic states in our DFT code, 3 runs (216 atoms): 26 to 31 s each on one H100.", "HSE06 in our DFT code: both charges' relaxations, the points of both curves, and the searches for lower electronic states (216 atoms): 355 s on one H100.", "HSE06 relaxation of the perfect supercell, and band edges in the primitive cell, in our DFT code (216 atoms): 13 s on one H100.", "HSE06 electron–phonon couplings with the band edges in our DFT code (216 atoms): 120 s on one H100.", "DD-r²SCAN in our DFT code: both charges' relaxations, the points of both curves, and the searches for lower electronic states (216 atoms): 489 s on one H100.", "DD-r²SCAN relaxation of the perfect supercell, and band edges in the primitive cell, in our DFT code (216 atoms): 15 s on one H100.", "HISS in our DFT code: both charges' relaxations, the points of both curves, and the searches for lower electronic states (216 atoms): 367 s on one H100.", "HISS relaxation of the perfect supercell, and band edges in the primitive cell, in our DFT code (216 atoms): 26 s on one H100.", "r²SCAN in our DFT code: both charges' relaxations, the points of both curves, and the searches for lower electronic states (216 atoms): 2,584 s on 32 vCPUs (Intel Xeon 6975P-C).", "r²SCAN relaxation of the perfect supercell, and band edges in the primitive cell, in our DFT code (216 atoms): 143 s on 32 vCPUs (Intel Xeon)."]}